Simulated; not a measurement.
{"formula": "ThIr", "space_group": "Cmcm", "property": "relaxed structure and formation energy", "method": {"name": "r²SCAN", "program": "our DFT code", "known_error": "On alloys and other crystals with few anions or none in our tests, it missed measured formation enthalpies by 0.05 eV per atom and volumes by 1.5% on average. Its competing phases and elements may have used one too. Put on one zero, their energies agreed within 0.13 meV per atom in nine of ten, but about one magnetic run in fifty ended in another state."}, "notes": ["A learned potential took the relaxation's first steps, and DFT finished it. No distortion of lower symmetry was looked for, except any that an order of spins or orbitals brings, so the crystal may be unstable against one.", "The values with spin–orbit coupling rest on a further run, with no atom moved. All the others leave it out. In our tests on ThN and ThTe, the coupling raised the formation energy by 0.01 eV per atom in our DFT code, but by 0.06 and 0.03 in VASP.", "The hull is built from a list of measured and predicted phases of these elements, in the same method. Most of those were relaxed by a learned potential and then loosely by DFT, which in a few left the potential's cell as it was.", "In our tests the cohesive energies of 22 transition metals missed by 0.4 eV per atom on average, and a compound carries its elements' errors in proportion.", "In our tests the cohesive energies of Th to Cm missed by up to 1 eV per atom.", "The states at the Fermi level are averaged over about 0.1 eV.", "The formation energy is relative to fcc Th and fcc Ir.", "The relaxed crystal is itself among the listed phases, one from the Materials Project.", "Thorium has no stable isotope, so this crystal is radioactive."], "caution": "Some of these results are doubtful; see the notes after them.", "values": {"formation_energy_eV_per_atom": -1.09, "energy_above_hull_meV_per_atom": 0, "cohesive_energy_eV_per_atom": 7.62, "band_gap_eV": 0.0, "states_at_fermi_level_per_eV_per_atom": 0.59, "unenhanced_sommerfeld_coefficient_mJ_per_K2_per_mol_of_atoms": 1.38, "density_g_per_cm3": 15.02, "volume_Å3_per_atom": 23.45, "magnetic_order": "none", "formation_energy_with_spin_orbit_eV_per_atom": -1.083, "band_gap_with_spin_orbit_eV": 0.0, "states_at_fermi_level_with_spin_orbit_per_eV_per_atom": 0.57, "dimensions_of_bonding": 3, "is_polar": false, "nearest_neighbours_Å": {"Th–Ir": 2.9}, "neighbours": {"Th": "7 Ir (4 at 2.90, 1 at 3.04 and 2 at 3.33 Å) and 8 Th (2 at 3.76, 4 at 3.87 and 2 at 3.92 Å)", "Ir": "7 Th (4 at 2.90, 1 at 3.04 and 2 at 3.33 Å) and 2 Ir at 3.07 Å"}, "lowest_mixture_of_other_formulas": [{"formula": "Th5Ir4", "space_group": "Pnma", "share_of_atoms": 0.75, "formation_energy_eV_per_atom": -0.924, "structure_is_by_analogy": true}, {"formula": "ThIr2", "space_group": "Fd-3m", "share_of_atoms": 0.25, "formation_energy_eV_per_atom": -0.864, "structure_is_from": "the Materials Project"}], "energy_above_that_mixture_meV_per_atom": -181}, "measured": ["The measured Debye temperature is 177 K, from the heat capacity (Walker et al., arXiv:1505.01292, 2015).", "The measured superconducting critical temperature is 0.37 K (quoted by Xiao et al., Materials Advances, 2021).", "The measured Sommerfeld coefficient is 4.8 mJ/K² per mole of formula units, from the heat capacity (Walker et al., arXiv:1505.01292, 2015).", "Measured: Sommerfeld coefficient 2.4 mJ/(K² mol of atoms) (from the heat capacity).", "Measured: band gap 0 eV (CrB type, oC8, a metal, no gap)."], "structure": {"cell": {"a": 3.917, "b": 11.468, "c": 4.177}, "sites": [["Th", "4c", 0, 0.1365, 0.25], ["Ir", "4c", 0, 0.4018, 0.25]], "relaxed_in": "r²SCAN", "before_relaxation": {"source": "a calculated one from the Materials Project", "space_group": "Cmcm", "cell": {"a": 3.902, "b": 11.427, "c": 4.213}, "sites": [["Th", "4c", 0, 0.1364, 0.25], ["Ir", "4c", 0, 0.4015, 0.25]]}}, "notes_on_the_results": {"notes": ["Learned potentials relaxed some other structures of this formula and put them higher, and DFT didn't calculate them, so one may still be lower.", "No lower state came from starting with parallel spins."]}, "run_times": {"relaxation_and_ground_state": ["Our DFT code, r²SCAN single point, 4 runs (4 atoms): from 6 s (120 k-points, spin-polarised) to 12 s (324 k-points, spin-polarised, light settings) on 4 vCPUs (AMD EPYC), summing to 39 s.", "Our DFT code, r²SCAN relaxation (4 atoms, 400 k-points, 5 steps): 15 s on 4 vCPUs (AMD EPYC).", "Our DFT code, r²SCAN relaxation (4 atoms, 2,112 k-points, 6 steps): 18 s on 16 vCPUs (AMD EPYC).", "Our DFT code, r²SCAN single point with band energies (4 atoms, 480 k-points, bands at 358 k-points): 11 s on 4 vCPUs (AMD EPYC).", "Our DFT code, r²SCAN single point with density of states (4 atoms, 1,500 k-points): 24 s on 4 vCPUs (AMD EPYC).", "Our DFT code, r²SCAN+SOC single point with density of states (4 atoms, 1,500 k-points): 27 s on 16 vCPUs (AMD EPYC).", "Together these used 18 vCPU-minutes."]}}